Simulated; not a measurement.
{"film": "amorphous In–Ga–Zn oxide (In:Ga:Zn = 1:4:1)", "atoms_in_a_cell": {"In": 12, "Ga": 48, "Zn": 12, "O": 102}, "method": "Plane-wave PAW calculations in our DFT code, on periodic amorphous cells of about 72 metal atoms, which a learned potential quenched and r²SCAN relaxed. The other methods are single points there, and the nuclei are at rest. DD-PBE0 has 1/ε∞ of exact exchange, and HISS is a double range-separated hybrid. DD-RSH-CAM has Thomas and Fermi's range here, counting the d shells, which isn't fitted to ε(q) as the published method's is. In the gaps that share is 0.294 and that range 1.29 Å⁻¹, while for ε∞ DD-PBE0's share is 1.11 over r²SCAN's ε∞ of the cell. The structures are from the one k-point (¼, ¼, ¼), and the levels and masses from a 2×2×2 mesh that includes Γ. Permittivities are by perturbation theory, with the field on a shifted 2×2×2 mesh. The middle of the smooth cutoff is at 540 eV, or 510 in the hybrids and 570 in TASK, and the ageing's trials were at 330.", "film's_making": "The film is modelled by 8 cubic, periodic and stoichiometric cells of 174 atoms, with no surface and no hydrogen of their own. A learned potential cooled each from a melt, at 10 K/ps from 1,900 to 700 K, at no pressure. r²SCAN relaxed the cells to zero pressure, though a cube keeps a shear stress of about 1 GPa, and aged them: it put a vacancy (neutral, and +2) or a proton at each O, or a hydride beside each metal atom, relaxed, undid that and relaxed again, and kept any form that was over 0.04 eV lower with no O–O or metal–metal bond. A wider search can still find lower ones. A sputtered or ALD film isn't made so, and its structure may differ.", "definitions": "The gap is from the highest filled level to the lowest empty one. The former is a localised tail state, so it isn't a Tauc gap. An edge's zero is the electrostatic potential within 0.5 Å of the O nuclei, less the free atom's, as a mean. It depends on the PAW datasets, so only changes between films in one method mean anything. Those aren't band offsets, since the zero moves with O's neighbours, as a core level does. The mass is the mean of three at the conduction band's minimum, with no carriers. The ions' part is harmonic and at fixed strain, and one soft mode can raise it greatly, so a film's is its cells' median. A metal atom is bonded to each O within 2.65 Å for In, 2.4 for Ga and 2.5 for Zn. The number of atoms that a state is spread over is the inverse of the sum of their shares' squares. Bragg strength is the mean of the three largest |⟨exp(ik·r)⟩|², and crystal-like atoms are counted by Steinhardt's q₆, each for the more ordered of the cations and the anions. A cell that passed 0.35 or 25% was dropped.", "known_errors": "In one cell of InGaZnO₄, Γ alone gave gaps within 0.05 eV (1.1%) of this mesh's in r²SCAN, TASK, HSE06, PBE0, DD-RSH-CAM and G₀W₀, and finer meshes raised r²SCAN's ε∞ by 0.4%. G₀W₀'s gap there, at Γ, was 21% wider from HSE06 than from r²SCAN. Before any ageing, eight cells of InGaZnO₄ that were three times as large had mean gaps at Γ 11 ± 4% narrower in r²SCAN and 7 ± 2% in HSE06 than eight of this size (with standard errors). So the gap isn't converged in size, probably since a larger cell holds a deeper tail state. In r²SCAN those cells were 1.3 ± 0.8% denser, and their mean bonds 0.1 to 0.2% longer. For ten cells drawn at random across the films, r²SCAN in VASP (at 600 eV, with its own PAW datasets) gave gaps at Γ 1.2 to 2.7% narrower than our DFT code's, and pressures of 0.8 to 1.1 GPa, which our DFT code's stiffnesses turn into 0.8 to 1.2% more volume. With harder datasets, at 750 eV and Γ alone, one of them had −0.6 GPa.", "lab_check": "Against measured films, r²SCAN's densities of InGaZnO₄, In₂O₃ and Ga₂O₃ were 2.3% off and the peaks of six bond lengths 0.9% (root mean squares), within our bars of 5 and 2%. Ten measured gaps, of eight compositions from In:Ga:Zn 1:0:1 to Ga₂O₃, were compared with the nearest of ours. On average HSE06's were 21% too narrow, which misses our bar of 15%, r²SCAN's 56%, TASK's 25% and those of G₀W₀ on r²SCAN 6%, while HISS's were 8% too wide, DD-PBE0's 9% and DD-RSH-CAM's 34%. A measured gap is an extrapolated onset, which leaves out the tail states that set these. HSE06's changes with composition were off by 18% of the measured changes (0.14 eV), within our bar of 50%. With no bar set, for InGaZnO₄ and Ga₂O₃ the root of DD-PBE0's ε∞ was 3 to 5% under the refractive index at 620 to 980 nm, and that ε∞ with the ions' part was 1 and 10% over the static permittivity. The masses and edges weren't checked.", "cell": 8, "structure_in_r²SCAN": {"cube's_side_Å": 12.8, "positions_Å": ["In 11.911 0.618 9.047", "In 2.660 2.405 3.917", "In 11.784 8.862 12.338", "In 2.684 9.070 10.869", "In 3.762 11.573 5.852", "In 5.689 0.935 3.218", "In 11.027 8.461 8.803", "In 6.027 1.588 6.325", "In 4.942 7.788 5.404", "In 7.009 11.434 0.617", "In 4.240 5.387 1.761", "In 3.533 5.704 11.145", "Ga 3.695 2.309 11.132", "Ga 11.423 3.929 9.581", "Ga 8.753 9.499 11.370", "Ga 0.861 10.709 8.232", "Ga 1.676 10.707 0.625", "Ga 9.927 6.690 5.439", "Ga 0.444 6.420 10.220", "Ga 9.055 0.701 7.185", "Ga 12.137 2.567 12.093", "Ga 7.464 2.299 9.259", "Ga 8.493 12.489 3.963", "Ga 6.741 11.777 9.954", "Ga 1.520 3.122 9.754", "Ga 12.395 6.989 3.365", "Ga 9.849 10.014 1.635", "Ga 8.050 8.316 7.452", "Ga 8.806 5.821 9.357", "Ga 4.463 12.075 11.757", "Ga 0.343 2.778 6.861", "Ga 5.691 8.963 11.220", "Ga 5.133 9.271 8.092", "Ga 11.893 11.471 3.454", "Ga 7.334 5.196 6.523", "Ga 1.903 8.698 4.553", "Ga 7.095 4.092 1.956", "Ga 12.185 9.253 5.710", "Ga 8.809 9.406 4.695", "Ga 6.182 4.122 11.655", "Ga 11.756 12.353 12.570", "Ga 4.446 0.961 8.712", "Ga 2.671 0.831 1.173", "Ga 2.104 7.998 7.668", "Ga 10.141 3.718 7.067", "Ga 10.098 4.002 2.065", "Ga 9.606 7.156 2.083", "Ga 12.457 1.781 2.233", "Ga 5.236 4.252 4.862", "Ga 0.887 12.555 5.807", "Ga 2.953 4.817 7.439", "Ga 9.082 4.011 11.917", "Ga 12.681 6.163 6.814", "Ga 6.096 10.650 3.586", "Ga 4.332 8.841 1.338", "Ga 10.646 1.291 4.497", "Ga 7.017 11.056 6.854", "Ga 9.126 12.699 11.080", "Ga 5.365 2.006 0.545", "Ga 2.142 11.513 3.270", "Zn 12.365 4.112 4.506", "Zn 7.749 6.645 12.385", "Zn 8.733 1.379 1.295", "Zn 10.316 11.062 6.851", "Zn 6.786 8.034 2.494", "Zn 5.656 6.206 8.899", "Zn 11.959 5.685 0.271", "Zn 1.452 4.648 1.348", "Zn 1.643 12.706 10.933", "Zn 1.700 7.628 0.872", "Zn 2.309 5.576 4.506", "Zn 8.309 2.853 4.511", "O 10.724 3.339 11.148", "O 3.816 8.269 7.133", "O 11.940 10.003 7.681", "O 12.237 6.902 11.655", "O 10.561 6.637 3.690", "O 0.024 3.913 0.332", "O 9.156 5.156 6.121", "O 2.151 7.035 10.417", "O 5.337 10.268 6.406", "O 5.919 5.947 5.606", "O 0.548 11.121 2.382", "O 4.104 1.698 1.997", "O 11.100 10.760 0.297", "O 7.168 12.097 2.626", "O 0.369 5.887 4.687", "O 9.727 12.791 5.513", "O 2.897 11.881 1.622", "O 11.987 4.416 6.544", "O 10.477 9.829 5.316", "O 10.260 12.528 8.144", "O 9.365 1.212 3.135", "O 0.120 8.650 3.932", "O 5.005 12.619 10.037", "O 5.702 4.596 3.073", "O 2.949 1.605 9.578", "O 5.465 0.107 0.272", "O 1.934 11.528 6.978", "O 10.172 4.821 8.632", "O 2.634 4.424 2.897", "O 1.703 6.218 7.226", "O 7.330 0.041 7.156", "O 9.061 5.781 11.169", "O 4.665 2.351 4.632", "O 2.209 0.160 4.517", "O 10.812 8.379 1.334", "O 12.460 6.998 8.658", "O 1.052 9.169 12.389", "O 3.024 0.929 12.167", "O 8.478 9.905 0.369", "O 10.316 5.594 1.208", "O 7.751 3.495 10.624", "O 11.389 7.416 6.318", "O 0.373 1.886 10.639", "O 6.333 7.834 7.795", "O 4.545 8.810 9.783", "O 9.204 7.500 8.607", "O 5.973 10.796 11.569", "O 11.566 3.272 2.955", "O 5.822 2.229 8.396", "O 2.563 9.209 1.661", "O 2.700 5.965 0.361", "O 6.802 3.556 5.778", "O 8.561 4.139 3.084", "O 8.546 0.011 0.014", "O 7.372 8.226 11.215", "O 5.488 2.347 11.404", "O 12.638 11.173 5.135", "O 1.704 9.261 8.981", "O 7.798 0.619 9.976", "O 2.668 3.799 11.070", "O 6.365 10.605 8.633", "O 12.113 0.606 3.655", "O 5.744 9.994 1.768", "O 8.456 11.065 10.491", "O 10.138 11.316 2.947", "O 0.376 6.468 1.785", "O 4.375 0.436 6.974", "O 1.117 8.728 6.275", "O 6.158 8.855 4.153", "O 0.553 11.994 9.493", "O 4.945 11.990 4.136", "O 2.942 11.044 11.647", "O 8.468 7.796 5.666", "O 0.998 2.925 5.088", "O 10.927 0.192 11.000", "O 1.750 3.423 7.919", "O 11.640 2.610 8.302", "O 7.452 4.600 0.181", "O 4.293 8.457 12.308", "O 8.755 2.433 7.814", "O 3.975 5.313 8.830", "O 0.758 12.144 12.581", "O 7.895 6.883 1.476", "O 7.253 1.153 4.637", "O 7.693 10.928 4.853", "O 3.533 4.561 5.697", "O 10.133 2.744 5.451", "O 8.561 10.054 7.237", "O 0.040 0.939 6.878", "O 4.986 7.276 2.022", "O 1.474 1.863 2.129", "O 7.322 5.313 8.362", "O 3.106 7.342 4.403", "O 9.570 2.992 0.618", "O 10.442 9.031 10.741", "O 11.771 1.262 0.603", "O 2.835 10.252 4.393", "O 6.831 2.197 1.709", "O 0.279 4.596 9.972", "O 5.615 5.750 10.959", "O 4.896 3.934 0.376", "O 8.810 8.869 2.945"], "greatest_shear_stress_from_being_held_cubic_GPa": 1.6}, "network_in_r²SCAN": {"percent_of_atoms_by_their_number_of_bonds": {"In": {"4": 17, "5": 25, "6": 58}, "Ga": {"4": 62, "5": 29, "6": 8}, "Zn": {"4": 67, "5": 33}, "O": {"3": 75, "4": 25}}, "bonds'_quartiles_Å": {"In–O": [2.107, 2.138, 2.212], "Ga–O": [1.843, 1.876, 1.93], "Zn–O": [1.952, 1.986, 2.098]}, "percent_of_linked_polyhedra_that_share": {"a corner": 85, "an edge": 15, "a face": 0}, "radius_of_a_cell's_widest_void_to_the_nuclei_Å": 2.5, "Bragg_strength": 0.17, "percent_of_crystal-like_atoms": 3, "mean_Bader_charges_e": {"In": 1.97, "Ga": 1.96, "Zn": 1.33, "O": -1.31}}, "edge_states_in_HSE06": {"highest_filled": {"atoms_that_it_is_spread_over": 9, "percent_on": {"In": 1, "Ga": 2, "Zn": 15, "O": 81}}, "lowest_empty": {"atoms_that_it_is_spread_over": 148, "percent_on": {"In": 14, "Ga": 27, "Zn": 8, "O": 52}}}, "warnings_on_these_values": ["permittivities: soft_polar_mode"], "values": {"gap, in eV": {"r²SCAN": 1.56, "TASK": 2.57, "HSE06": 2.76, "HISS": 3.7, "DD-PBE0": 3.91, "DD-RSH-CAM": 4.77, "G₀W₀ on r²SCAN": 3.43}, "valence edge against a reference at the O atoms, in eV": {"r²SCAN": -9.87, "TASK": -10.33, "HSE06": -10.74, "HISS": -11.74, "DD-PBE0": -11.48, "DD-RSH-CAM": -12.34}, "conduction edge against a reference at the O atoms, in eV": {"r²SCAN": -8.31, "TASK": -7.76, "HSE06": -7.98, "HISS": -8.03, "DD-PBE0": -7.57, "DD-RSH-CAM": -7.57}, "electron's effective mass, in m₀": {"r²SCAN": 0.257, "TASK": 0.31, "HSE06": 0.277}, "optical permittivity ε∞": {"r²SCAN": 3.81, "DD-PBE0": 3.47}, "ions' part of the static permittivity": {"r²SCAN": 9.8}, "density, in g/cm³": {"r²SCAN": 5.65}, "mean In–O bond, in Å": {"r²SCAN": 2.171}, "mean Ga–O bond, in Å": {"r²SCAN": 1.901}, "mean Zn–O bond, in Å": {"r²SCAN": 2.033}, "mean number of bonds of In": {"r²SCAN": 5.42}, "mean number of bonds of Ga": {"r²SCAN": 4.46}, "mean number of bonds of Zn": {"r²SCAN": 4.33}, "mean number of bonds of O": {"r²SCAN": 3.25}}, "ageing_in_r²SCAN": {"trials": 380, "of_which_lowered_the_cell": 2, "lower_forms_taken": 1, "each_cell's_fall_in_energy_eV": [0.3], "like_trials_afterwards_at_random_sites": 24, "falls_of_over_0.04_eV_in_those": []}, "note_on_the_runs": "A run of the ageing, or of its test, holds dozens to hundreds of relaxations, of which only the longest gives the steps and atoms below. A figure in a warning there is one run's.", "run_times": ["anneals by molecular dynamics, and relaxations with a learned potential, and not DFT, 7 runs (174 atoms): 115 to 1,141 s each on one shared H100.", "r²SCAN relaxation of the atoms and the volume, in our DFT code (174 atoms): 29 s on 16 vCPUs (AMD EPYC).", "r²SCAN relaxations that age the cell, in our DFT code, 2 runs (173 atoms): 96 to 1,214 s each on one H200.", "r²SCAN relaxation of the atoms and the volume, in our DFT code (174 atoms): 13 s on one H200.", "permittivities by perturbation theory, in r²SCAN and then DD-PBE0, in our DFT code (174 atoms): 162 s on one H200.", "single points in r²SCAN, TASK, HSE06, HISS, DD-PBE0, DD-RSH-CAM, with the search for lower states, in our DFT code (174 atoms): 187 s on one H200.", "G₀W₀ on r²SCAN, in our DFT code (174 atoms): 40 s on one H200.", "effective masses by perturbation theory, in r²SCAN, TASK and HSE06, in our DFT code (174 atoms): 24 s on one H200.", "r²SCAN relaxations that test the cell's ageing, in our DFT code (173 atoms): 88 s on one H200."]}